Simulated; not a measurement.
{"formula": "CuPdTe4", "space_group": "P2/m", "property": "Bader charges", "method": {"name": "r²SCAN+rVV10, with Bader's analysis of the density", "program": "our DFT code", "known_error": "In our tests on over 100 crystals, our DFT code's and VASP's mean charges of an element differed by 0.01 e in the median, and by about 0.3 e at most, in perchlorates, where our DFT code's match a calculation with all the electrons."}, "notes": ["Sites are numbered by element in the order of the structure's list, and are given only where an element's atoms differ by 0.05 e or more.", "A Bader charge is not an oxidation state: in a salt it's usually smaller, and in an alloy it also counts how the atoms share the space.", "Our own script averages the atoms' charges, and gives any maximum of the density on a bond between two like atoms of a non-metal or metalloid to those atoms.", "Electrons between the atoms, as in an electride, count as an atom's unless the density has a maximum there.", "The values leave out spin–orbit coupling."], "caution": "The crystal's structure or ground state is in some doubt; see the notes after the results.", "structure": {"cell": {"a": 6.439, "b": 4.164, "c": 6.764, "beta": 119.49}, "sites": [["Cu", "1a", 0, 0, 0], ["Pd", "1f", 0, 0.5, 0.5], ["Te", "2m", 0.2379, 0, 0.444], ["Te", "2n", 0.2511, 0.5, 0.9541]], "relaxed_in": "r²SCAN+rVV10", "starting_structure": "a calculated one from the Alexandria database"}, "values": {"mean_charges_e": {"Cu": 0.23, "Pd": -0.15, "Te": -0.02}, "charges_of_unlike_sites_e": {"Te1": 0.01, "Te2": -0.05}, "mean_basin_volumes_Å3": {"Cu": 13.5, "Pd": 18.2, "Te": 31.5}}, "ground_state": {"method": "r²SCAN+rVV10", "program": "our DFT code", "energy_above_hull_meV_per_atom": 74, "magnetic_order": "none"}, "notes_on_the_results": {"notes": ["The remaining notes are on the crystal's structure and ground state.", "Another structure of this formula, one from Alexandria in space group P2/m too but with its atoms arranged differently, lies 56 meV per atom below the crystal."]}, "run_times": {"this_property": ["Our DFT code, r²SCAN+rVV10 single point with Bader charges (6 atoms, 576 k-points): 18 s on 16 vCPUs (Intel Xeon)."]}}